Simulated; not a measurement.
{"formula": "BaRh2P4", "space_group": "I4/mmm", "property": "plasma frequency and Fermi velocity", "method": {"name": "r²SCAN", "program": "The DFT code and BoltzTraP2 26.3.1", "known_error": "In our tests on 28 metals, its plasma frequencies missed the measured ones by 13% in the median and were mostly too high, most of all in the magnets Fe and FeSn, at 1.7 and 2.6 times the measured."}, "notes": ["BoltzTraP2 interpolated the bands from 405 irreducible k-points. The sums over the Fermi surface are at 300 K, without spin–orbit coupling. The plasma frequency is Drude's, unscreened. All electrons are taken to have one mean free path λ, which isn't calculated. Correlations that make electrons heavier are left out."], "structure": {"cell": {"a": 6.795, "c": 5.74}, "sites": [["Ba", "2a", 0, 0, 0], ["Rh", "4d", 0, 0.5, 0.25], ["P", "8j", 0.2667, 0.5, 0]], "relaxed_in": "r²SCAN", "starting_structure": "a calculated one from the Alexandria database"}, "values": {"plasma_frequency_eV": 4.21, "rms_fermi_velocity_1e5_m_per_s": 5.46, "resistivity_times_mean_free_path_1e-16_ohm_m2": 16.2, "lowest_plasma_frequency_eV": 3.46, "highest_plasma_frequency_eV": 4.53, "resistivity_times_mean_free_path_along_best_axis_1e-16_ohm_m2": 13.7, "resistivity_times_mean_free_path_along_worst_axis_1e-16_ohm_m2": 25.6}, "ground_state": {"method": "r²SCAN", "program": "dft", "energy_above_hull_meV_per_atom": 52, "magnetic_order": "none"}, "notes_on_the_results": {"notes": ["The plasma frequency is 4.53 eV in the ab plane and 3.46 along c, with a root mean square of 4.21. On their own k-mesh, these sums have 0.43 states per eV and atom at the Fermi level.", "The resistivity times λ is 13.7 × 10⁻¹⁶ Ω m² in the ab plane and 25.6 along c, with a harmonic mean of 16.2."]}, "run_times": {"this_property": ["r²SCAN single point with band energies, 2 runs (7 atoms, 7×7×7 k-mesh): 13 s (bands at 66 k-points) and 16 s (bands at 150 k-points) on 4 vCPUs (AMD EPYC).", "r²SCAN single point with band energies, 3 runs (7 atoms, 7×7×7 k-mesh): from 8 s to 9 s (both of those: bands at 320 k-points) on 16 vCPUs (AMD EPYC), summing to 26 s.", "BoltzTraP2, band interpolation and Boltzmann transport, 3 runs (7 atoms, 3 bands): from 6 s (66 irreducible k-points) to 7 s (405 irreducible k-points) on 4 vCPUs (AMD EPYC), summing to 20 s.", "Together these used 10 vCPU-minutes."]}}